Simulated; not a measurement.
{"formula": "BaAg3Sn2", "space_group": "C2/m", "property": "electric field gradients and quadrupole couplings", "method": {"name": "r²SCAN", "program": "dft", "known_error": "In our tests on 74 crystals, 83 quadrupole couplings of various elements lay typically 10% from the measured ones, and within 25% four times in five, though small ones can be far off."}, "notes": ["The gradients are for atoms at rest. Vzz is the tensor's principal value of largest size. A coupling is the size of eQVzz/h, for the isotope's tabulated quadrupole moment Q (Stone, IAEA, INDC(NDS)-0833, 2021). A site's number counts its element's sites in the structure's order.", "Spin–orbit coupling is left out, which can move the gradients at and beside Sn. In our tests it moved some heavy elements' by next to nothing, and Bi's in Bi₂Se₃ by over half."], "caution": "Some of these results are doubtful; see the notes after them.", "structure": {"cell": {"a": 17.894, "b": 4.727, "c": 8.124, "beta": 115.11}, "sites": [["Ba", "4i", 0.1508, 0, 0.0793], ["Ag", "4i", 0.0257, 0, 0.3623], ["Ag", "4i", 0.3079, 0, 0.5404], ["Ag", "4i", 0.4109, 0, 0.3497], ["Sn", "4i", 0.1836, 0, 0.665], ["Sn", "4i", 0.4761, 0, 0.8074]], "relaxed_in": "r²SCAN", "starting_structure": "a calculated one from the Alexandria database"}, "values": {"sites": {"Ba": {"Vzz_1e21_V_per_m2": -2.47, "asymmetry": 0.15, "Vzz_axis": "towards a neighbouring Ag", "isotope": "137Ba", "quadrupole_coupling_size_MHz": 14.1, "highest_NQR_line_MHz": 7.09}, "Ag1": {"Vzz_1e21_V_per_m2": 2.77, "asymmetry": 0.37}, "Ag2": {"Vzz_1e21_V_per_m2": 3.45, "asymmetry": 0.9}, "Ag3": {"Vzz_1e21_V_per_m2": 6.46, "asymmetry": 0.67}, "Sn1": {"Vzz_1e21_V_per_m2": -1.63, "asymmetry": 0.37}, "Sn2": {"Vzz_1e21_V_per_m2": 16.8, "asymmetry": 0.15}}}, "ground_state": {"method": "r²SCAN", "program": "dft", "energy_above_hull_meV_per_atom": 62, "magnetic_order": "none"}, "notes_on_the_results": {"notes": ["At Ag1, Ag2, Ag3, Sn1 and Sn2, a coarser mesh of k-points may change the gradient by up to a quarter, or by 0.04 × 10²¹ V/m² where it is small.", "Where the asymmetry is near 1, Vzz's sign and axis say little."]}, "run_times": {"this_property": ["r²SCAN single point with electric field gradients, 2 runs (12 atoms): 23 s (288 k-points) and 43 s (648 k-points) on 16 vCPUs (Intel Xeon)."]}}